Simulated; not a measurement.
{"property": "XPS core-level shifts at a defect", "host": "wurtzite ZnO", "formula": "ZnO", "space_group": "P6_3mc", "defect": "Zr on a site of Zn", "symbol": "Zr_Zn(+2)", "charge": 2, "series": ["Core-level shifts of the host's atoms around a guest on a site of Zn in wurtzite ZnO"], "method": "Every value is calculated by DFT, and not measured, in the plane-wave PAW program VASP 6.6.1. The cell has 140 sites, on a lattice from r²SCAN in our DFT code, with one mean-value k-point, a cutoff of 410 eV, a finer grid for the density than usual and the PAW files O, Zn and Zr_sv. The start is the lowest state of this charge in an earlier search of many sites, shapes and spins, in r²SCAN and HSE06. Its relaxation is in the meta-GGA r²SCAN, as a closed shell. That state's bonds, charges and core levels are used to choose at most three atoms, within 5.5 Å of the defect. On that structure, r²SCAN, the screened hybrid HSE06 and the GGA PBEsol give each one's binding energy as the difference of two total energies (ΔSCF), without and with a whole core hole. Its electron leaves the cell, the valence electrons relax, and the atoms and the other core electrons are held. The hole has no spin, and there is no spin–orbit coupling. Such an energy holds a constant of the PAW file, so only its shift is given, from a reference in the same supercell. Our own code aligns each cell with the perfect one by its far atoms' core levels, and takes out the potential of a charged defect's images, as Kumagai and Oba's point charges (Phys. Rev. B 89, 195205) in the crystal's calculated static permittivity. Bader charges are from critic2, with the smooth valence density summed in the whole density's basins, so they can differ from all-electron ones. The warm-ups start from neutral atoms' density, which in a charged cell draws a harmless warning from VASP's mixer (BRMIX).", "definitions": "A positive shift is to a higher binding energy. It's that between two peaks of one sample, with one Fermi level, in the limit of few defects. A defect that moves the Fermi level also moves all the peaks together, which isn't counted. A charged defect's own potential is counted, with no screening by free carriers or by a nearby defect of the other sign. The initial-state part is from the Kohn–Sham core level in the ground state, and the screening part is the rest, which is negative where the electrons screen the hole better than at the reference. The final state is the one that an SCF with a closed shell reached, and there are no satellites, widths or intensities. Few atoms lie beside a dilute defect, so a shift doesn't show that its peak could be seen. A small v is a vacancy.", "lab_check": "This method missed its lab check, whose mark was a mean miss of 25%. On 36 shifts of a host's atom with one or two known bonds changed, r²SCAN's mean miss was 0.63 eV, or 56% of the measured shifts' mean size (59% in HSE06 and 52% in PBEsol). Of the 34 that were measured at 0.3 eV or more, it gave 33 the right sign and 1 almost no shift, but it gave the smaller shift of Si–H in silicon the wrong sign. All are lines of O, C, Si, Ge or As, so no metal's line was checked, and none was measured at a lone defect in a bulk crystal. They are of the same bond at a surface, at an interface or in a film, where its strain, screening and charge differ. Our shift was too large in 13 of the 14 where our defect was charged (mostly O–H), and too small in 15 of the 22 where it was neutral. On 6 shifts between two forms of a guest, mostly in heavily doped or implanted samples, r²SCAN's mean miss was 2.55 eV (89%), with every sign right. Most of that miss is from two shifts in SiO₂ between forms of opposite charge, which it made about 2.5 times too large.", "known_error": "In our tests in r²SCAN, a cell about twice as large moved 35 shifts at 16 charged defects by a mean 0.02 eV (1.5% of their mean size) and at most 0.08, and 12 shifts at 6 neutral ones by a mean 0.04 eV (6%) and at most 0.15, at a deep defect in silicon. A cutoff of 600 eV with harder PAW files for the light elements moved 20 shifts by a mean 0.01 eV (0.7%). Like atoms' core levels in the perfect cells differ by up to 0.04 eV, and mostly by under 0.01, so a shift of under 0.1 eV means little. Searching 47 defects again, with three times the random moves, found a state that was over 0.1 eV lower at 5 of their 154 stable charges (3%), all in oxides.", "notes": ["Zr's own line isn't given, as this defect is the reference for Zr's other forms in this crystal."], "lines": [{"line": "O 1s", "atom": "O5", "which": "the O whose bonds the defect changes most, or one of several such, which is on or near a site of its own, 2.0 Å from the nearest part of the defect", "neighbours_in_r²SCAN": "1 Zr at 1.99 Å and 3 Zn at 2.08 Å", "Bader_charge_in_r²SCAN_e": -1.29, "against": "the line of O in the perfect crystal", "shift_eV": {"r²SCAN": 1.52, "HSE06": 1.62, "PBEsol": 1.41}, "agreement_between_methods": "The three methods agree on the sign. They span 0.21 eV, or 14% of their mean size.", "parts_in_r²SCAN_eV": {"initial_state": 1.57, "screening": -0.05}, "alignment_and_images_included_in_r²SCAN_eV": 0.85, "reference_sites_in_r²SCAN": [{"neighbours": "4 Zn at 1.97 to 1.98 Å", "Bader_charge_e": -1.27}], "shift_in_r²SCAN_in_a_cell_of_280_sites_eV": 1.51}, {"line": "Zn 2p", "atom": "Zn8", "which": "of the Zn at and around the defect, the one with the largest initial-state shift, which is on or near a site of its own, 3.3 Å from the nearest part of the defect", "neighbours_in_r²SCAN": "4 O at 1.93 to 2.08 Å", "Bader_charge_in_r²SCAN_e": 1.27, "against": "the line of Zn in the perfect crystal", "shift_eV": {"r²SCAN": 1.04, "HSE06": 1.07, "PBEsol": 0.99}, "agreement_between_methods": "The three methods agree on the sign. They span 0.08 eV, or 8% of their mean size.", "parts_in_r²SCAN_eV": {"initial_state": 1.08, "screening": -0.04}, "alignment_and_images_included_in_r²SCAN_eV": 0.82, "reference_sites_in_r²SCAN": [{"neighbours": "4 O at 1.97 to 1.98 Å", "Bader_charge_e": 1.27}], "shift_in_r²SCAN_in_a_cell_of_280_sites_eV": 1.05}], "structure_in_r²SCAN": {"shape": "One Zr lies on a 4-fold site of Zn, with 4 O at 1.98 to 1.99 Å.", "largest_force_eV_per_Å": 0.02, "triplet_above_the_closed_shell_at_this_structure_and_k_point_eV": 2.05, "nearest_and_most_shifted_atoms": {"columns": "atom, x, y and z (Å from the defect's middle), Bader charge (e), and initial-state shift (eV; O 1s and Zn 2p) from its own site in the perfect crystal, or for one of the defect's own atoms from its reference", "rows": ["Zr1 0.000 0.000 0.000 +2.51 –", "O2 -1.653 0.956 -0.537 -1.29 +1.52", "O3 1.653 0.956 -0.539 -1.29 +1.53", "O4 0.000 -1.909 -0.539 -1.29 +1.52", "O5 0.000 0.001 1.993 -1.29 +1.57", "O6 0.001 0.004 -2.975 -1.30 +1.09", "Zn7 -1.686 0.977 -2.619 +1.27 +1.07", "Zn8 0.000 -1.945 -2.623 +1.27 +1.08", "Zn9 1.687 0.977 -2.619 +1.27 +1.07", "Zn10 3.345 -0.020 0.111 +1.28 +1.03", "Zn11 -3.346 -0.022 0.110 +1.27 +1.03", "Zn12 1.653 2.911 0.110 +1.28 +1.03", "Zn13 1.693 -2.891 0.105 +1.28 +1.03", "Zn14 -1.655 2.913 0.113 +1.28 +1.03", "Zn15 -1.696 -2.889 0.106 +1.27 +1.03", "Zn16 -0.001 -1.935 2.748 +1.28 +1.04"]}, "primitive_cell_Å": ["3.2354 0.0000 0.0000", "-1.6177 2.8020 0.0000", "0.0000 0.0000 5.2115"], "supercell_matrix": [[2, 4, -1], [1, -3, -1], [-4, -3, -1]], "nearest_image_Å": 12.4}, "run_times": ["r²SCAN relaxation in VASP, with core levels and a triplet's single point (140 atoms): 828 s on 16 vCPUs (AMD EPYC).", "r²SCAN relaxation of the perfect cell in VASP, with core levels (140 atoms): 606 s on 16 vCPUs (AMD EPYC).", "r²SCAN single point in VASP, and its Bader charges in critic2, 2 runs (140 atoms): 512 to 525 s each on 16 vCPUs (AMD EPYC).", "r²SCAN single points without a core hole and with each, in VASP, from a semilocal warm-up, 3 runs (140 atoms): 648 to 909 s each on 16 vCPUs (AMD EPYC).", "HSE06 single point without a core hole, in VASP, from a semilocal warm-up, 2 runs (140 atoms): 999 to 1,490 s each on 16 vCPUs (AMD EPYC, Intel Xeon).", "HSE06 single point with a core hole, in VASP, from a semilocal warm-up, 4 runs (140 atoms): 1,002 to 1,996 s each on 16 vCPUs (AMD EPYC, Intel Xeon).", "PBEsol single points without a core hole and with each, in VASP, from a semilocal warm-up, 3 runs (140 atoms): 392 to 560 s each on 16 vCPUs (AMD EPYC).", "PBEsol single point without a core hole, in VASP, from a semilocal warm-up (140 atoms): 241 s on 16 vCPUs (AMD EPYC).", "r²SCAN relaxation in VASP, with core levels and a triplet's single point (280 atoms): 2,758 s on 32 vCPUs (Intel Xeon).", "r²SCAN relaxation of the perfect cell in VASP, with core levels (280 atoms): 1,382 s on 32 vCPUs (AMD EPYC).", "r²SCAN single points without a core hole and with each, in VASP, from a semilocal warm-up, 3 runs (280 atoms): 1,555 to 2,393 s each on 32 vCPUs (AMD EPYC, Intel Xeon)."]}